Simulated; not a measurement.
{"title": "V dissolved in orthorhombic MoN", "series": ["Guests in orthorhombic MoN, between the sites", "Guests in orthorhombic MoN, on the Mo site", "V in conducting nitrides, between the sites", "V in conducting nitrides, on a metal's site"], "method": "Plane-wave PAW DFT in our DFT code, in a neutral periodic cell of the ideal crystal, of fixed size, at 0 K, with no zero-point energy or spin–orbit coupling. The learned potential PET-OMat-S 1.0 proposed starting structures, and gives none of the values. r²SCAN relaxed them with quicker settings: a 2×2×2 k-mesh, a smearing of 0.2 eV, coarser grids, larger cores for a host's late metals, and plane waves that fade out around 390 eV. r²SCAN's energies are single points at those structures, on a 7×7×6 mesh (interpolated from a coarser one) with that cutoff at 510 eV and a search for lower electronic and magnetic states, and are extrapolated from a smearing of 0.1 eV to none. PBEsol, RPBE and optB86b-vdW gave single points on the coarse mesh, with spin only where r²SCAN has moments and with those structures stretched to each one's own lattice, and take r²SCAN's correction for the mesh.", "definitions": "A solution energy is that of putting one guest atom in the crystal, and is positive where that costs energy. The guest comes from body-centred cubic V. A removed host atom goes to a reservoir at either of two limits. Each is where the host meets that pure element (body-centred cubic Mo; N₂ gas) or, if that comes first, where the other element's vacancies cost nothing. Each method has its own limits, which are named as in r²SCAN. These are outer bounds, which ignore antisites, the host's other compounds and any that the guest would form. A relaxation volume is by how much the defect would swell the crystal at a fixed shape (which the bulk modulus also assumes), from the cell's pressure. The strain energy is roughly what that swelling would take off the solution energy, and hasn't been taken off. A route's highest saddle includes the making of any vacancy, and so is its activation energy in equilibrium, along its easiest direction. Routes and sites that aren't listed aren't compared, and may be lower.", "known_errors": "These solution energies haven't been checked against measurements. Interstitials' barriers in compounds haven't been checked against measurements. In compounds, activation energies were on average 51% off the measured ones, and 9 of 10 were too high. That misses our mark for the values. In tests, a final mesh 1.6 times as dense moved 9 solution energies by 0.03 eV on average (0.9% of their size, and 0.06 eV at most). Cells of twice the size moved 15 solution energies by 0.05 eV on average (1.4% of their size, and 0.19 eV at most). VASP in our DFT code's place moved 9 solution energies by 0.01 eV on average (0.3% of their size, and 0.03 eV at most).", "doubts": ["Some of these results are doubtful; see the notes after them."], "host": {"name": "orthorhombic MoN", "structure": "MnP type, a distortion of the NiAs stacking, as a model of the hexagonal δ phase, which is unstable at 0 K in r²SCAN", "space_group": "Pnma (62)", "r²SCAN lattice constants, Å": [5.619, 2.854, 5.016], "r²SCAN bulk modulus, GPa": 355, "supercell": "96 sites, at least 10.24 Å from their images", "formation energy, eV per atom": {"r²SCAN": -0.51, "PBEsol": -0.61, "RPBE": -0.22, "optB86b-vdW": -0.59}, "r²SCAN mean Bader charges, e": {"Mo": 1.48, "N": -1.48}, "r²SCAN chemical potentials, in eV from the pure elements'": {"Mo-rich": {"Mo": 0.0, "N": -1.03}, "N-rich": {"Mo": -1.03, "N": 0.0}}}, "sites": {"on the Mo site": {"solution energy, eV": {"against pure Mo": {"r²SCAN": -1.35, "PBEsol": -1.25, "RPBE": -1.25, "optB86b-vdW": -1.26}, "Mo-rich": {"r²SCAN": -1.35, "PBEsol": -1.25, "RPBE": -1.25, "optB86b-vdW": -1.26}, "N-rich": {"r²SCAN": -2.37, "PBEsol": -2.32, "RPBE": -1.69, "optB86b-vdW": -2.34}}, "agreement": "r²SCAN, PBEsol, RPBE and optB86b-vdW put its value against pure Mo from -1.35 to -1.25 eV, a spread of 7% of r²SCAN's value.", "in r²SCAN": {"guest's nearest atoms' distances, Å": {"N": [2.07, 2.11, 2.12, 2.14, 2.17, 2.19], "Mo": [2.57, 2.58]}, "guest's Bader charge, e": 1.54, "guest's Bader volume, Å³": 7.8, "guest's moment, μB": 0.0, "relaxation volume, Å³": -2.7, "those distances in the perfect crystal, Å": {"N": [2.15, 2.18, 2.18, 2.18, 2.18, 2.22], "Mo": [2.65, 2.65]}, "guest's distance from the site, Å": 0.04, "largest move of a host atom, Å": 0.08, "strain energy of the fixed cell, eV": 0.01, "atoms around the guest (x y z from it, Å)": "N 1.49 0.00 1.43; N -1.46 1.40 0.63; N -1.43 -1.41 0.66; N 1.27 1.40 -1.02; N 1.32 -1.42 -0.98; N -1.28 -0.01 -1.78; Mo 0.02 1.37 2.17; Mo 0.03 -1.39 2.18; Mo -2.78 -0.06 -0.30; Mo 2.78 0.04 -0.33; Mo 0.00 2.87 -0.03; Mo 0.00 -2.90 -0.03; Mo 0.03 -1.36 -2.80; Mo 0.02 1.36 -2.82; N -1.32 0.01 3.17"}}, "added, as an interstitial": {"solution energy, eV": {"r²SCAN": 4.86, "PBEsol": 4.75, "RPBE": 4.6, "optB86b-vdW": 4.65}, "agreement": "r²SCAN, PBEsol, RPBE and optB86b-vdW put it from 4.60 to 4.86 eV, a spread of 5% of r²SCAN's value.", "in r²SCAN": {"form": "The guest lies off the sites, 1.65 Å from the nearest.", "guest's nearest atoms' distances, Å": {"N": [1.87, 1.87, 1.9, 2.23], "Mo": [2.35, 2.35, 2.38, 2.41]}, "guest's Bader charge, e": 1.14, "guest's Bader volume, Å³": 6.9, "guest's moment, μB": 0.0, "relaxation volume, Å³": 15.2, "atoms around the guest (x y z from it, Å)": "N -0.22 -1.59 -0.96; N -0.20 1.61 -0.94; N -0.43 0.01 1.85; N 2.23 0.01 -0.02; Mo 1.23 -1.69 1.08; Mo 1.21 1.72 1.05; Mo 1.22 0.01 -2.05; Mo -1.75 0.01 -1.66; Mo -1.74 -1.56 0.81; Mo -1.74 1.58 0.81; N -3.18 0.01 -0.02; N -0.38 -2.87 1.74; N -0.38 2.90 1.74; N -0.36 0.02 -3.42; Mo 1.12 0.07 3.29", "strain energy of the fixed cell, eV": 0.26}}}, "compared": {"Mo-rich": {"lowest of these sites": {"r²SCAN": "Mo site", "PBEsol": "Mo site", "RPBE": "Mo site", "optB86b-vdW": "Mo site"}, "each route's highest saddle over the guest on its lowest site, eV": {"as an interstitial": {"r²SCAN": 8.99, "PBEsol": 9.1, "RPBE": 8.57, "optB86b-vdW": 8.84}, "by Mo vacancies": {"r²SCAN": 3.38, "PBEsol": 3.73, "RPBE": 2.81, "optB86b-vdW": 3.62}}, "lowest of these routes": {"r²SCAN": "by Mo vacancies", "PBEsol": "by Mo vacancies", "RPBE": "by Mo vacancies", "optB86b-vdW": "by Mo vacancies"}}, "N-rich": {"lowest of these sites": {"r²SCAN": "Mo site", "PBEsol": "Mo site", "RPBE": "Mo site", "optB86b-vdW": "Mo site"}, "each route's highest saddle over the guest on its lowest site, eV": {"as an interstitial": {"r²SCAN": 10.02, "PBEsol": 10.17, "RPBE": 9.01, "optB86b-vdW": 9.92}, "by Mo vacancies": {"r²SCAN": 2.36, "PBEsol": 2.66, "RPBE": 2.37, "optB86b-vdW": 2.55}}, "lowest of these routes": {"r²SCAN": "by Mo vacancies", "PBEsol": "by Mo vacancies", "RPBE": "by Mo vacancies", "optB86b-vdW": "by Mo vacancies"}}}, "notes_on_the_results": {"doubts": ["With the quicker settings the perfect supercell distorts by itself, and gains 0.07 eV. Its defects may distort it differently, so their energies are uncertain by about that much.", "The route as an interstitial has doubts, which its own record lists.", "The route by Mo vacancies has doubts, which its own record lists."]}, "run_times": ["r²SCAN relaxation of the perfect supercell, in our DFT code (96 atoms): 48 s on 16 vCPUs (AMD EPYC).", "r²SCAN single points at the full cutoff, on the fine mesh with a search for lower electronic states, and on the coarse mesh, in our DFT code (96 atoms): 607 s on 16 vCPUs (AMD EPYC).", "single points in PBEsol, RPBE, optB86b-vdW, in our DFT code (96 atoms): 63 s on 8 vCPUs (AMD EPYC).", "relaxations of a reference crystal or molecule in each functional, in our DFT code, 8 runs (1 to 8 atoms): 6 to 66 s each on 8 vCPUs (AMD EPYC).", "a search for single sites' forms with the learned potential PET-OMat-S 1.0, which only proposes structures (96 atoms): 52 s on 4 vCPUs (Intel Xeon).", "r²SCAN relaxations of one site, in our DFT code (96 atoms): 393 s on 8 vCPUs (Intel Xeon 6975P-C).", "r²SCAN single points at the full cutoff, on the fine mesh with a search for lower electronic states, and on the coarse mesh, in our DFT code, 5 runs (96 to 97 atoms): 30 to 33 s each on one H100.", "single points in PBEsol, RPBE, optB86b-vdW, in our DFT code, 2 runs (96 to 97 atoms): 10 to 21 s each on one H100.", "a search for forms and paths with the learned potential PET-OMat-S 1.0, which only proposes structures (97 atoms): 714 s on 8 vCPUs (Intel Xeon).", "a stretch of the search for the lowest path, which is many r²SCAN relaxations and elastic bands, in our DFT code (97 atoms): 406 s on one H100."]}